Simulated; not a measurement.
{"formula": "MgSe", "space_group": "P4_2/mnm", "property": "electric field gradients and quadrupole couplings", "method": {"name": "r²SCAN+rVV10", "program": "dft", "known_error": "In our tests on 74 crystals, 83 quadrupole couplings of various elements lay typically 10% from the measured ones, and within 25% four times in five, though small ones can be far off."}, "notes": ["The gradients are for atoms at rest. Vzz is the tensor's principal value of largest size. A coupling is the size of eQVzz/h, for the isotope's tabulated quadrupole moment Q (Stone, IAEA, INDC(NDS)-0833, 2021).", "The remaining notes are on the crystal's structure and ground state.", "The gap in r²SCAN+rVV10 is typically 20 to 30% too narrow, by our tests."], "values": {"sites": {"Mg": {"Vzz_1e21_V_per_m2": 0.54, "asymmetry": 0.26, "Vzz_axis": "at right angles to c", "isotope": "25Mg", "quadrupole_coupling_size_MHz": 2.6, "highest_NQR_line_MHz": 0.769}, "Se": {"Vzz_1e21_V_per_m2": -2.38, "asymmetry": 0.12}}}, "structure": {"cell": {"a": 7.126, "c": 4.271}, "sites": [["Mg", "4f", 0.172, 0.172, 0], ["Se", "4g", 0.1904, 0.8096, 0]], "relaxed_in": "r²SCAN+rVV10", "starting_structure": "a calculated one from the Alexandria database"}, "ground_state": {"method": "r²SCAN+rVV10", "program": "dft", "energy_above_hull_meV_per_atom": 53, "magnetic_order": "none"}, "notes_on_the_results": {"notes": ["The remaining notes are on the crystal's structure and ground state.", "The crystal lies 53 meV per atom above another structure of this formula, a measured one (COD 9008673) in space group Fm-3m."]}, "run_times": {"this_property": ["r²SCAN+rVV10 single point with electric field gradients (8 atoms, 180 k-points): 11 s on 4 vCPUs (AMD EPYC)."]}}